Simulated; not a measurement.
{"formula": "CsKTlSb", "space_group": "Amm2", "property": "relaxed structure and formation energy", "method": {"name": "r²SCAN+rVV10", "program": "our DFT code"}, "notes": ["A learned potential took the relaxation's first steps, and DFT finished it. No distortion of lower symmetry was looked for, except any that an order of spins or orbitals brings, so the crystal may be unstable against one.", "The values with spin–orbit coupling rest on a further run, with no atom moved. All the others leave it out. In our tests on six compounds, our DFT code and VASP differed by 0.01 eV per atom on average in the coupling's effect on the formation energy.", "The hull is built from a list of measured and predicted phases of these elements, in the same method. Most of those were relaxed by a learned potential and then loosely by DFT, which in a few left the potential's cell as it was.", "Without spin–orbit coupling, which lowers free atoms of Tl, Pb, Bi and Po, the cohesive energy is too high.", "The formation energy is relative to bcc Cs, bcc K, hcp Tl and rhombohedral Sb.", "Our list of phases has no other structure of this formula, so none was compared.", "With spin–orbit coupling a gap in r²SCAN+rVV10 is usually too narrow, so it needn't be nearer the real one than the gap without."], "caution": "Some of these results are doubtful; see the notes after them.", "structure": {"cell": {"a": 4.621, "b": 5.501, "c": 13.815}, "sites": [["Cs", "2a", 0, 0, 0], ["K", "2b", 0.5, 0, 0.2903], ["Tl", "2b", 0.5, 0, 0.5866], ["Sb", "2a", 0, 0, 0.7215]], "relaxed_in": "r²SCAN+rVV10", "before_relaxation": {"source": "a calculated one from the Alexandria database", "space_group": "Amm2", "cell": {"a": 4.723, "b": 5.61, "c": 14.035}, "sites": [["Cs", "2a", 0, 0, 0], ["K", "2b", 0.5, 0, 0.2894], ["Tl", "2b", 0.5, 0, 0.5895], ["Sb", "2a", 0, 0, 0.7232]]}}, "values": {"formation_energy_eV_per_atom": -0.43, "energy_above_hull_meV_per_atom": 53, "cohesive_energy_eV_per_atom": 2.14, "band_gap_eV": 0.42, "gap_is_direct": false, "least_direct_gap_eV": 0.45, "density_g_per_cm3": 4.71, "volume_Å3_per_atom": 43.9, "magnetic_order": "none", "formation_energy_with_spin_orbit_eV_per_atom": -0.451, "band_gap_with_spin_orbit_eV": 0.3, "least_direct_gap_with_spin_orbit_eV": 0.34, "dimensions_of_bonding": 3, "is_polar": true, "nearest_neighbours_Å": {"Tl–Sb": 2.97, "K–Sb": 3.72, "Cs–Tl": 3.79}, "neighbours": {"Cs": "4 Tl at 3.79 Å, 3 Sb (1 at 3.85 and 2 at 4.11 Å), 6 K (4 at 4.61 and 2 at 4.63 Å) and 2 Cs at 4.62 Å", "K": "4 Sb at 3.72 Å, 3 Tl (2 at 3.94 and 1 at 4.09 Å), 6 Cs (4 at 4.61 and 2 at 4.63 Å) and 2 K at 4.62 Å", "Tl": "2 Sb at 2.97 Å (102° apart), 4 Cs at 3.79 Å and 3 K (2 at 3.94 and 1 at 4.09 Å)", "Sb": "2 Tl at 2.97 Å (102° apart), 4 K at 3.72 Å and 3 Cs (1 at 3.85 and 2 at 4.11 Å)"}, "lowest_mixture_of_other_formulas": [{"formula": "Cs6K3TlSb4", "space_group": "P6_3/mmc", "share_of_atoms": 0.389, "formation_energy_eV_per_atom": -0.602, "structure_is_by_analogy": true}, {"formula": "K6Tl2Sb3", "space_group": "C2/c", "share_of_atoms": 0.306, "formation_energy_eV_per_atom": -0.517, "structure_is_from": "the Materials Project"}, {"formula": "Cs3Tl3Sb2", "space_group": "Cmcm", "share_of_atoms": 0.222, "formation_energy_eV_per_atom": -0.409, "structure_is_from": "OQMD"}, {"formula": "Tl", "share_of_atoms": 0.083}], "energy_above_that_mixture_meV_per_atom": 53}, "notes_on_the_results": {"notes": ["With a gap as narrow as this crystal's, r²SCAN+rVV10 can put the wrong valley lowest, as it does in Ge.", "No moments survive from a start with parallel spins.", "The band gap is indirect, from a point near k = (0.07, 0.54, 0) to a point near k = (0, 0.53, 0). At their nearest, the two edges' k-points lie 0.10 Å⁻¹ apart. The least direct gap lies at a point near k = (0, 0.53, 0). Here k is in the reciprocal axes of the conventional cell.", "Spin–orbit coupling changes the gap by at most a third, and on average narrows the direct gaps by under a third of the least one, so the bands are taken not to be inverted by it.", "In r²SCAN+rVV10, a gap as narrow as this crystal's is often half the real one, or less."], "on_the_method": {"known_error": "On compounds with a large volume per atom in our tests, it missed measured formation enthalpies by 0.06 eV per atom and volumes by 1.7% on average. Its competing phases and elements may have used any of our builds. Put on one zero, their energies agreed within 0.13 meV per atom in nine of ten, but about one magnetic run in fifty ended in another state."}}, "run_times": {"relaxation_and_ground_state": ["The learned potential PET-MAD, first guess at the structure, which DFT may not use (4 atoms): 7 s on 4 vCPUs (Intel Xeon).", "Our DFT code, r²SCAN+rVV10 single point, 2 runs (4 atoms): 8 s (80 k-points) and 11 s (48 k-points, spin-polarised) on 4 vCPUs (Intel Xeon).", "Our DFT code, r²SCAN+rVV10 relaxation, 2 runs (4 atoms): 19 s (120 k-points, 8 steps) and 21 s (216 k-points, 4 steps) on 4 vCPUs (Intel Xeon).", "Our DFT code, r²SCAN+rVV10 single point with band energies, 3 runs (4 atoms, 144 k-points): from 10 s (bands at 27 k-points) to 15 s (bands at 33 k-points) on 4 vCPUs (Intel Xeon), summing to 40 s.", "Our DFT code, r²SCAN+rVV10+SOC single point with band energies (4 atoms, 80 k-points, bands at 13 k-points): 18 s on 4 vCPUs (Intel Xeon).", "Our DFT code, r²SCAN+rVV10+SOC single point with band energies (4 atoms, 80 k-points, with a search for the band edges over many further k-points): 14 s on 16 vCPUs (Intel Xeon).", "Together these used 12 vCPU-minutes."]}}